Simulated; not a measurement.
{"formula": "Eu4MgTi3O12", "space_group": "P-1", "property": "Mössbauer parameters", "of": {"nucleus": "151Eu"}, "method": {"name": "r²SCAN", "program": "dft", "known_error": "In our tests its isomer shifts missed 26 measured ones by 1.3 mm/s on average, of a range of 14."}, "notes": ["The parameters are for atoms at rest. Velocities are for the γ ray of 21.54 keV. The coupling is eQVzz, for the ground level's tabulated quadrupole moment Q of +903 mb (Stone, IAEA, INDC(NDS)-0833, 2021). A site's number counts its element's sites in the structure's order.", "The isomer shift is against EuF₃, from the density at the nucleus by a straight line that is fitted to the measured shifts of 26 sites. It spreads the shifts of Eu(II) about half as widely again as they are measured. For Eu(III) it has held only in oxides and a fluoride. Beside Cl and Br, r²SCAN left that ion partly divalent, and its shift 4 mm/s too low. We haven't compared this nucleus's calculated couplings with measured ones.", "Spin–orbit coupling is left out, which can move the gradients at and beside Eu. In our tests it moved some heavy elements' by next to nothing, and Bi's in Bi₂Se₃ by over half.", "The gradients are those of the magnetic state, whose order, uneven filling of the orbitals or slight distortion can give a site a gradient or an asymmetry that the structure's symmetry forbids.", "In a metal, Eu that is really trivalent or of intermediate valence can come out too nearly divalent, with a shift that is several mm/s too low.", "The remaining notes are on the crystal's structure and ground state.", "r²SCAN can make the volume of a compound of divalent Eu 5% too small. It also binds trivalent Eu too weakly, by about 0.6 eV for each Eu atom beyond its usual error, in our test against measurement.", "r²SCAN can choose the wrong magnetic order in a metal."], "caution": "The crystal's structure or ground state is in some doubt; see the notes after the results.", "structure": {"cell": {"a": 5.469, "b": 5.529, "c": 7.772, "alpha": 89.98, "beta": 89.94, "gamma": 89.91}, "sites": [["Eu", "2i", 0.0083, 0.5402, 0.7593], ["Eu", "2i", 0.4954, 0.0342, 0.7586], ["Mg", "1a", 0, 0, 0], ["Ti", "1b", 0, 0, 0.5], ["Ti", "1e", 0.5, 0.5, 0], ["Ti", "1h", 0.5, 0.5, 0.5], ["O", "2i", 0.0719, 0.0167, 0.2604], ["O", "2i", 0.2177, 0.2981, 0.9643], ["O", "2i", 0.2157, 0.2886, 0.5394], ["O", "2i", 0.2883, 0.7847, 0.5386], ["O", "2i", 0.2984, 0.783, 0.9638], ["O", "2i", 0.428, 0.5151, 0.2541]], "relaxed_in": "r²SCAN", "starting_structure": "a guess, made by putting other elements into another crystal's structure, and relaxing or resizing it with learned potentials"}, "values": {"sites": {"Eu1": {"isomer_shift_mm_per_s": -5.9, "quadrupole_coupling_mm_per_s": null}, "Eu2": {"isomer_shift_mm_per_s": -6.0, "quadrupole_coupling_mm_per_s": null}}, "mean_isomer_shift_mm_per_s": -6.0}, "ground_state": {"method": "r²SCAN", "program": "dft", "energy_above_hull_meV_per_atom": 0, "magnetic_order": "ferromagnetic", "kind_of_order_is_decided_in_this_method": false}, "notes_on_the_results": {"notes": ["At Eu1 the calculation gives a quadrupole coupling eQVzz of −14.85 mm/s, from Vzz = −11.8 at 35° to its shortest bond (to O) and η = 0.33, with Vzz in 10²¹ V/m².", "At Eu2 the calculation gives a quadrupole coupling eQVzz of −13.68 mm/s, from Vzz = −10.9 at 36° to its shortest bond (to O) and η = 0.40, with Vzz in 10²¹ V/m².", "No quadrupole coupling is given as a value, since the f shell isn't half full, and this calculation can't be relied on for which of its orbitals are filled.", "No hyperfine field is given, since in our tests at Eu and Gd its contact part was 3 to 8 times the whole measured field.", "The remaining notes are on the crystal's structure and ground state.", "Its Eu has a moment of about 6 μB, which marks it as trivalent, or nearly so. The real trivalent ion has no moment in its ground state, since its orbital moment, which is left out here, cancels its spin. r²SCAN also puts its one empty majority-spin 4f level at or just above the Fermi level, which closes any real gap or makes it far too narrow.", "The magnetic order is undecided, since the lowest states are too close to rank with confidence.", "r²SCAN puts europium's filled 4f states too high, which often closes a gap, and then makes its magnetic order unreliable. In that functional the crystal's electrons nearly fill whole bands, so the real one may well be a semiconductor."]}, "run_times": {"this_property": ["r²SCAN single point with electric field gradients, 2 runs (20 atoms, spin-polarised): 7.9 min (378 k-points) and 12 min (768 k-points) on 16 vCPUs (Intel Xeon)."]}}